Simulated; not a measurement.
{"formula": "ZnP4", "space_group": "P4_12_12", "property": "point defect", "of": {"defect": "Zn vacancy"}, "method": {"name": "HSE06 supercell at one k-point, with the atoms held where r²SCAN left them after a search in PBEsol, and corrected for its size", "program": "VASP 6.6.1, with our DFT code for the band gap and the permittivities, and pydefect 0.10.1 for the correction"}, "notes": ["Charges from +2 to −2 were calculated, in a supercell of 80 atoms whose images lie 10.0 Å apart. There, at one mean-value k-point, away from Γ, VASP relaxed eleven defect structures with PBEsol, and then, with r²SCAN, the best at each charge that the defect held. A relaxation stops, often at its first step in the second functional, once it is predicted to gain under 4 meV more in the first or 8 meV in the second, and that gain is counted. One that runs out of steps may have up to 50 meV left. The size correction (after Kumagai and Oba) uses a static permittivity of 18 to 76 by axis.", "VASP then ran HSE06 on one of the defect's structures and on the perfect cell, with the atoms held. Those are the states that were stable in r²SCAN or might become so, and the hybrid hasn't tested any other charge. The valence-band top is the perfect cell's highest level, moved by r²SCAN's step from its k-point to the true top, and the gap of 1.6 eV is HSE06's by our DFT code.", "The remaining notes are on the crystal's structure and ground state.", "The gap in r²SCAN is typically 20 to 30% too narrow, by our tests."], "caution": "Some of these results are doubtful; see the notes after them.", "values": {"host_band_gap_eV": 1.55, "stable_charges": null, "transition_levels": [{"charges": "0/-1", "above_valence_band_eV": null, "below_conduction_band_eV": null}, {"charges": "-1/-2", "above_valence_band_eV": null, "below_conduction_band_eV": null}]}, "structure": {"cell": {"a": 5.021, "c": 14.531}, "sites": [["Zn", "4a", 0.1969, 0.1969, 0], ["P", "8b", 0.0122, 0.8988, 0.1251], ["P", "8b", 0.0748, 0.6813, 0.799]], "relaxed_in": "r²SCAN", "starting_structure": "a calculated one from the Materials Project"}, "ground_state": {"method": "r²SCAN", "program": "our DFT code", "energy_above_hull_meV_per_atom": 49, "magnetic_order": "none"}, "notes_on_the_results": {"notes": ["As the Fermi level rises through the gap, the defect's charge seems to go from 0 to −1, then −2. (0/−1) isn't settled: at a charge of 0, a further hole may well be held like the one before it, but this method can't show by how much. (−1/−2) isn't settled: at a charge of −1, its hole might trap itself in so polar a crystal, and no distortion that would trap it was calculated. It isn't known whether the defect can turn positive.", "Counting from the valence-band top, the study from r²SCAN's energies, in the same gap, has (0/−1) not settled; (−1/−2) not settled. Not all of that study's levels are settled.", "At a charge of −2, its 6 nearest P (at first 2.53 to 2.78 Å away) move about 0.05 Å inwards.", "The study in r²SCAN has these doubts, which the hybrid hasn't tested. Two or more of the vacancy's holes can bond the anions around it in many ways, and the search began from few of those. In our tests on cations' vacancies a wider one lowered some states by over 1 eV, and changed the stable charges of 25 of 38, mostly by adding a positive one low in the gap. So at the charges that hold that many holes the energy may be too high, and a stable charge or a level may be missing or wrong."], "on_the_method": {"known_error": "This sort of defect wasn't checked systematically, but donors' levels deeper than 0.1 eV were 0.3 eV from measured ones on average, and anion vacancies' 0.5 eV."}}, "run_times": {"this_property": ["Our DFT code, r²SCAN single point (20 atoms, 32 k-points): 12 s on 4 vCPUs (AMD EPYC).", "Our DFT code, HSE06 single point with band energies (20 atoms, 50 k-points, bands at 4 k-points): 4.1 min on 16 vCPUs (AMD EPYC).", "Our DFT code, r²SCAN single point with band energies (20 atoms, 50 k-points, bands at 4 k-points): 13 s on 4 vCPUs (AMD EPYC).", "Our DFT code, r²SCAN DFPT Γ-point phonons, permittivity and Born charges with their ground state (20 atoms, 72 k-points, further k-points of its own for the field's response): 92 s on 16 vCPUs (AMD EPYC).", "Our DFT code, r²SCAN DFPT Γ-point phonons with their ground state (20 atoms, 256 k-points): 2.6 min on 16 vCPUs (AMD EPYC).", "pydefect, finite-size charge corrections, 10 runs: 3 to 5 s each on 4 vCPUs (AMD EPYC), summing to 35 s.", "Its runs, timed or not, include those on the perfect crystal, and the semilocal search for the defect's structures."]}}